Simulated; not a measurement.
{"formula": "La2ZnIrO6", "space_group": "P2_1/c", "property": "orbital make-up of the electronic states", "method": {"name": "r²SCAN, with Löwdin's projections of the states", "program": "our DFT code", "known_error": "In our tests on 61 crystals, our DFT code and VASP agreed within 0.05 eV on a centre and 1 point on a share nine times in ten, but another choice of orbitals often changes a share by 10 to 60% of itself, and typically moves a centre by 0.1 eV, or by 0.3 for an early metal's d and 0.7 for a metal's p."}, "notes": ["Our DFT code projects the states on free atoms' orbitals, made orthogonal by Löwdin's method, and our own script averages over energy, so counts and shares are approximate.", "A shell's centre is the mean energy of the middle 80% of its filled states, over all its element's atoms, and its marks are the means around their 10% and 90% points. Its count includes its share of the bonds, so a formally empty shell has one too.", "What a shell has below the lowest energy that is counted, as in the 2s bands of N, O and F, is left out, so its count can be short.", "In our tests against measurement (in arXiv:1505.05245 and arXiv:2007.11150), r²SCAN put the d states of Zn and Cd 1.6 to 3.2 eV too high.", "Energies are from the valence-band top, and states are counted down to −12 eV, or −17 for Zn 3d. A shell may have gaps between its marks, so its centre is a mean and needn't be a level. Weight in a distant band can pull a mark far out, and the centre too.", "The shares of the highest filled and the lowest empty state are means over any states that are degenerate with them. Those within 0.3 eV can differ, since a flatter band nearby can outweigh that state.", "The rest of the states lies in shells that aren't named, such as most elements' outer s, or in no orbital, as between the atoms. Most metals' empty p shells aren't projected on, so their neighbours' counts and shares take in part of that weight.", "The d shell of La is wide enough to take in part of the neighbours' states, so its weight in the filled states can be too high.", "The f shell of La is empty in the free atom, so its count is mixed in from other states, and its weight in the filled states depends much on the projection.", "These states are calculated without spin–orbit coupling, which would split Ir 5d, and could mix or swap the make-up of the band edges.", "The remaining notes are on the crystal's structure and ground state.", "The ground state's two gaps alone don't show whether spin–orbit coupling has inverted the bands.", "The magnetic orders were compared without spin–orbit coupling, which is strong on Ir, and can change which is lowest.", "r²SCAN can choose the wrong magnetic order, or give one to a crystal that really has none."], "caution": "The crystal's structure or ground state is in some doubt; see the notes after the results.", "values": {"filled_shells": {"La 5d": {"electrons_per_atom": 1.1, "centre_eV": -4.24, "lower_mark_eV": -6.5, "upper_mark_eV": -1.8}, "La 4f": {"electrons_per_atom": 0.2, "centre_eV": -3.1, "lower_mark_eV": -5.7, "upper_mark_eV": -0.8}, "Zn 3d": {"electrons_per_atom": 9.9, "centre_eV": -5.88, "lower_mark_eV": -6.9, "upper_mark_eV": -3.5}, "Ir 5d": {"electrons_per_atom": 6.7, "centre_eV": -3.44, "lower_mark_eV": -6.7, "upper_mark_eV": -0.3}, "O 2p": {"electrons_per_atom": 4.9, "centre_eV": -3.8, "lower_mark_eV": -6.6, "upper_mark_eV": -1.7}}, "shares_within_0.3_eV_of_the_valence_band_top_percent": {"Ir 5d": 54, "O 2p": 38, "La 5d": 3, "La 4f": 1, "Zn 3d": 1, "the rest": 2}, "shares_within_0.3_eV_of_the_conduction_band_bottom_percent": {"Ir 5d": 60, "O 2p": 32, "La 5d": 3, "La 4f": 1, "the rest": 3}, "shares_of_the_highest_filled_state_percent": {"Ir 5d": 52, "O 2p": 42, "La 5d": 2, "La 4f": 2, "Zn 3d": 1, "the rest": 2}, "shares_of_the_lowest_empty_state_percent": {"Ir 5d": 66, "O 2p": 26, "La 5d": 4, "La 4f": 1, "the rest": 3}, "other_spins_edge_below_the_valence_band_top_eV": 0.09, "other_spins_edge_above_the_conduction_band_bottom_eV": 2.11, "top_and_bottom_have_opposite_spins": false}, "structure": {"cell": {"a": 5.592, "b": 5.72, "c": 9.633, "beta": 125.12}, "sites": [["La", "4e", 0.2349, 0.0521, 0.7487], ["Zn", "2a", 0, 0, 0], ["Ir", "2d", 0.5, 0, 0.5], ["O", "4e", 0.1552, 0.2053, 0.4515], ["O", "4e", 0.2586, 0.7132, 0.4544], ["O", "4e", 0.3429, 0.0192, 0.2543]], "relaxed_in": "r²SCAN", "starting_structure": "a calculated one from the Materials Project"}, "ground_state": {"method": "r²SCAN", "program": "our DFT code", "energy_above_hull_meV_per_atom": 12, "magnetic_order": "ferromagnetic", "kind_of_order_is_decided_in_this_method": false}, "notes_on_the_results": {"notes": ["The remaining notes are on the crystal's structure and ground state.", "The magnetic order is undecided, since the lowest states are too close to rank with confidence.", "The gap depends on the order: in r²SCAN and on the same k-points, another state, with opposed spins and no net moment, has a gap that is 0.16 eV wider.", "Without a U, the gap in r²SCAN of a compound with moments on an open d shell can be several times too narrow."]}, "run_times": {"this_property": ["Our DFT code, r²SCAN single point with density of states (20 atoms, 120 k-points, 700-point k-mesh for the density of states, spin-polarised): 1.8 min on 16 vCPUs (AMD EPYC)."]}}